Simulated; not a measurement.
{"material": "amorphous SiO₂/largely crystalline HfO₂ with an oxide layer of 50% Mo and 50% Pr", "family": "dipole layers between amorphous silica and largely crystalline hafnia", "design": {"dopant": "Pr", "codopant": "Mo", "share": 50}, "added_cations_1e14_per_cm2": {"Mo": 3.63, "Pr": 3.63}, "method": "Learned potentials made this structure. NEP89 quenched the two films, and PET-MAD relaxed them, and then, with every mass set to 25 u, melted the middle of the stack at 5000 K, held it at 3200 K for 4.5 ps, cooled it to 1400 K in 9 ps and then to 100 K, and relaxed it. r²SCAN in our DFT code at 500 eV (PAW, Γ point, dipole correction) then relaxed it for up to 12 steps, towards 0.12 eV/Å. Atoms tagged 0 stayed where the potentials put them, and those tagged 2 moved as one body. The undoped stacks' and crystalline oxides' values were calculated beforehand in our DFT code, with the same PAW files. A threshold shift is the vacuum step of a blank, which is the same stack with a layer of HfO₂, less this stack's. The learned potential is poor for open 4f shells, so it melted La in place of Pr, and only the DFT relaxation tells the two apart. There Pr is trivalent, with its 4f electrons held in the core, so their levels are left out of the gap.", "check_against_measurements": "This method missed its check: for six elements, differences between mean shifts were 0.32 V off, where 0.25 was allowed and predicting no change gives 0.44. That supports a large change's direction, and not its size. The other quantities are unchecked. No measured shift was compared for Mo. No measured shift was compared for Pr.", "limits": "There is no silicon channel, gate metal or fixed charge, and the layer was put at the interface by hand. The potentials have no explicit long-range electrostatics. PET-MAD's energies favour large dipoles more than r²SCAN's do, so it probably exaggerates differences between layers. The slab's free faces can set its gap. The melt's height is fixed by an assumed volume for each oxide, which the added thickness mostly repeats.", "note": "This is one small glass. Its step scatters from glass to glass by 0.6 to 1.2 V, depending on the layer, so only the mean of many is a prediction. A state's shares are as our DFT code divides it among the atoms, and another division would give other shares.", "caution": "Some of these results are doubtful; see the notes after them.", "zero_of_the_shifts": "The blank only adds HfO₂ to HfO₂, which should shift nothing, yet its vacuum step lies 0.26 ± 0.05 V from that of the stack with no layer, for an unknown cause. So the zero of these shifts is unsure by about that much, and those from the blank were mostly more negative than the measured ones.", "threshold_shift_of_all_cells_V": {"mean": -0.447, "standard_error": 0.077, "cells": 127, "mean_from_the_stack_with_no_layer": -0.185}, "r2SCAN": {"vacuum_step_hafnia_less_silica_eV": -0.749, "slab_gap_eV": 2.4, "highest_filled_state_shares": {"O": 0.95, "Si": 0.0, "Hf": 0.05, "Pr": 0.0, "Mo": 0.0}, "lowest_empty_state_shares": {"O": 0.38, "Si": 0.0, "Hf": 0.03, "Pr": 0.02, "Mo": 0.57}, "threshold_shift_V": -0.542, "largest_force_left_eV_per_angstrom": 0.103, "dopants": {"Mo": {"effective_coordination_number": 4.11, "oxygen_bond_angstrom": 1.8, "share_of_its_oxygens_on_Si": 0.06, "share_of_its_oxygens_on_Hf": 0.59}, "Pr": {"effective_coordination_number": 5.95, "oxygen_bond_angstrom": 2.423, "share_of_its_oxygens_on_Si": 0.16, "share_of_its_oxygens_on_Hf": 0.47}}, "Si_O_Si_bridges": 46, "oxygens_on_one_Si": 4, "O_O_bonds": 0}, "structure_from_the_learned_potentials": {"cell_angstrom": [10.5, 10.5, 30.0], "elements": "O Si O Si O O O Si Si Si Si O O O O O O O Si O O O O O O O O Si Si O O O Si Si Si Si O O O O O Si O Si Si O O Si O O O Si Si Si O O Si O O O O O O O O O O Si Si O O Si O O O Hf Hf O O O O Hf Hf O O Hf O O O Hf Hf O Hf O O O O O O Hf Hf Hf O Hf Hf O O O O O O O O O Hf Hf Hf O O O O Hf Hf O O O Hf O O Hf O Hf Hf O Hf O O O O Hf O O O O O O O Pr Mo Mo O Mo O O O O Mo O O Pr O O O Pr O O O Pr O O", "tags": "00011100100010000111001100100010110000110000111000011111110011111011111012211122112222122111112111222211121111111112222122222211112121212212222211111111111111111111111111", "positions_angstrom": [[5.39, 8.342, 5.705], [2.246, 3.444, 5.789], [2.34, 6.485, 7.773], [2.314, 8.94, 11.412], [9.17, 5.188, 10.577], [9.641, 2.27, 15.319], [1.194, 2.421, 5.072], [0.856, 8.887, 6.288], [7.911, 4.414, 9.932], [4.861, 2.137, 6.404], [2.404, 6.354, 6.144], [0.125, 1.775, 7.397], [9.644, 9.389, 10.185], [1.341, 10.381, 5.85], [5.27, 7.155, 8.021], [6.27, 3.005, 6.416], [5.158, 4.375, 8.264], [3.354, 3.696, 9.964], [1.574, 1.295, 11.069], [5.49, 6.775, 12.462], [3.773, 2.955, 5.497], [7.704, 4.504, 8.299], [8.73, 9.788, 12.594], [3.587, 4.6, 12.497], [3.962, 6.274, 5.775], [1.108, 8.76, 7.885], [2.379, 8.054, 10.056], [6.443, 4.4, 7.268], [5.823, 9.786, 6.319], [7.312, 9.922, 5.73], [7.368, 0.274, 10.054], [1.628, 7.661, 5.549], [6.678, 5.659, 12.346], [6.964, 1.712, 10.673], [0.986, 2.712, 8.377], [5.941, 8.342, 8.876], [6.418, 5.698, 6.276], [5.719, 9.681, 7.948], [2.564, 0.015, 11.126], [0.819, 8.838, 12.103], [4.353, 1.982, 7.955], [0.433, 1.247, 5.893], [5.031, 0.62, 5.845], [8.786, 10.09, 6.283], [10.066, 9.815, 11.687], [5.249, 8.42, 10.334], [3.56, 8.479, 12.344], [1.553, 7.498, 8.787], [9.752, 8.802, 6.02], [9.444, 0.815, 5.431], [1.853, 4.984, 5.454], [2.636, 3.977, 11.408], [0.181, 5.175, 10.022], [5.119, 8.271, 11.937], [0.127, 0.835, 11.656], [2.088, 2.535, 11.942], [7.283, 10.42, 13.004], [5.56, 2.332, 10.181], [0.121, 3.906, 9.024], [8.699, 10.322, 7.898], [7.541, 8.278, 9.134], [6.716, 5.11, 10.823], [9.101, 8.427, 15.086], [0.32, 6.619, 9.328], [1.508, 1.721, 9.522], [2.088, 3.343, 7.388], [1.348, 4.95, 11.11], [8.333, 9.695, 9.308], [4.579, 3.102, 9.115], [8.061, 2.844, 10.337], [6.114, 9.331, 12.67], [5.295, 6.881, 6.419], [6.186, 9.423, 19.138], [7.766, 0.482, 24.924], [7.438, 9.232, 23.111], [4.778, 5.894, 20.836], [7.307, 0.852, 19.498], [0.964, 7.658, 21.261], [10.207, 0.487, 24.874], [4.909, 9.238, 22.915], [4.418, 8.757, 16.079], [1.715, 3.899, 19.262], [1.076, 3.982, 23.4], [2.515, 3.981, 24.926], [4.956, 7.487, 24.873], [8.912, 5.732, 24.5], [8.156, 1.15, 17.617], [7.766, 3.982, 24.928], [2.189, 2.232, 23.112], [9.968, 2.108, 20.806], [7.311, 7.569, 19.326], [2.868, 7.0, 17.695], [9.88, 5.408, 17.496], [6.118, 0.558, 21.242], [2.516, 0.481, 24.926], [0.174, 7.062, 16.804], [3.136, 9.17, 19.289], [0.867, 0.436, 21.21], [7.438, 2.233, 23.113], [3.66, 5.731, 24.501], [3.661, 9.23, 24.5], [6.326, 3.984, 23.401], [8.217, 2.662, 19.99], [10.081, 9.097, 20.849], [10.205, 8.917, 17.144], [2.188, 9.232, 23.111], [3.008, 5.341, 20.027], [6.114, 7.565, 21.212], [5.739, 6.209, 19.096], [0.729, 3.694, 21.053], [3.279, 2.746, 15.264], [5.618, 4.001, 21.085], [5.627, 1.996, 19.069], [8.96, 5.574, 15.422], [4.688, 2.125, 20.854], [1.075, 0.482, 23.4], [8.912, 2.233, 24.501], [10.207, 3.987, 24.87], [10.161, 2.239, 22.916], [8.695, 7.801, 20.619], [7.767, 7.482, 24.925], [1.076, 7.482, 23.398], [8.911, 9.232, 24.5], [2.516, 7.481, 24.924], [10.16, 9.241, 22.914], [10.16, 5.741, 22.914], [4.726, 9.218, 20.715], [0.57, 9.079, 18.993], [0.488, 1.903, 19.055], [2.103, 7.263, 19.679], [2.188, 5.731, 23.111], [2.167, 0.469, 19.549], [6.326, 7.482, 23.4], [2.995, 1.072, 17.631], [6.325, 0.482, 23.399], [3.593, 0.357, 21.036], [7.439, 5.731, 23.114], [10.207, 7.487, 24.871], [3.599, 7.539, 21.054], [3.661, 2.231, 24.502], [4.911, 2.238, 22.917], [4.956, 3.986, 24.873], [4.957, 0.484, 24.872], [4.91, 5.741, 22.916], [6.667, 7.216, 15.346], [5.621, 3.859, 16.263], [2.909, 2.41, 20.015], [7.194, 2.748, 15.061], [2.856, 7.948, 16.206], [3.985, 2.323, 16.801], [7.279, 0.302, 14.558], [9.834, 2.132, 17.035], [0.709, 5.698, 18.995], [3.498, 3.715, 17.842], [6.964, 1.378, 12.285], [8.883, 0.235, 20.557], [8.237, 6.968, 14.645], [8.306, 8.659, 17.782], [0.536, 3.63, 17.348], [6.633, 4.127, 18.508], [8.513, 3.613, 17.17], [6.47, 4.546, 13.495], [2.778, 6.783, 14.888], [6.523, 9.691, 16.477], [0.01, 0.477, 16.919], [5.491, 1.315, 16.345], [8.268, 5.941, 18.489], [4.237, 4.958, 14.544], [1.586, 9.168, 16.089], [8.022, 6.561, 12.841]]}, "structure_after_r2SCAN": {"cell_angstrom": [10.5, 10.5, 30.0], "elements": "O Si O Si O O O Si Si Si Si O O O O O O O Si O O O O O O O O Si Si O O O Si Si Si Si O O O O O Si O Si Si O O Si O O O Si Si Si O O Si O O O O O O O O O O Si Si O O Si O O O Hf Hf O O O O Hf Hf O O Hf O O O Hf Hf O Hf O O O O O O Hf Hf Hf O Hf Hf O O O O O O O O O Hf Hf Hf O O O O Hf Hf O O O Hf O O Hf O Hf Hf O Hf O O O O Hf O O O O O O O Pr Mo Mo O Mo O O O O Mo O O Pr O O O Pr O O O Pr O O", "tags": "00011100100010000111001100100010110000110000111000011111110011111011111012211122112222122111112111222211121111111112222122222211112121212212222211111111111111111111111111", "positions_angstrom": [[5.39, 8.342, 5.705], [2.246, 3.444, 5.789], [2.34, 6.485, 7.773], [2.307, 8.948, 11.404], [9.168, 5.171, 10.574], [9.572, 2.256, 15.22], [1.194, 2.421, 5.072], [0.856, 8.887, 6.288], [7.913, 4.391, 9.93], [4.861, 2.137, 6.404], [2.404, 6.354, 6.144], [0.125, 1.775, 7.397], [9.651, 9.38, 10.171], [1.341, 10.381, 5.85], [5.27, 7.155, 8.021], [6.27, 3.005, 6.416], [5.158, 4.375, 8.264], [3.347, 3.688, 9.953], [1.566, 1.294, 11.057], [5.419, 6.742, 12.397], [3.773, 2.955, 5.497], [7.704, 4.504, 8.299], [8.721, 9.787, 12.562], [3.617, 4.569, 12.479], [3.962, 6.274, 5.775], [1.108, 8.76, 7.885], [2.378, 8.048, 10.055], [6.443, 4.4, 7.268], [5.823, 9.786, 6.319], [7.312, 9.922, 5.73], [7.36, 0.258, 10.039], [1.628, 7.661, 5.549], [6.606, 5.625, 12.319], [6.961, 1.694, 10.662], [0.986, 2.712, 8.377], [5.941, 8.342, 8.876], [6.418, 5.698, 6.276], [5.719, 9.681, 7.948], [2.556, 0.016, 11.096], [0.818, 8.843, 12.095], [4.353, 1.982, 7.955], [0.433, 1.247, 5.893], [5.031, 0.62, 5.845], [8.786, 10.09, 6.283], [10.066, 9.814, 11.676], [5.244, 8.436, 10.322], [3.558, 8.512, 12.336], [1.553, 7.498, 8.787], [9.752, 8.802, 6.02], [9.444, 0.815, 5.431], [1.853, 4.984, 5.454], [2.644, 3.97, 11.41], [0.184, 5.172, 10.028], [5.105, 8.264, 11.922], [0.117, 0.836, 11.631], [2.079, 2.53, 11.93], [7.277, 10.4, 12.992], [5.562, 2.324, 10.171], [0.121, 3.906, 9.024], [8.699, 10.322, 7.898], [7.542, 8.268, 9.12], [6.694, 5.052, 10.808], [9.01, 8.365, 14.946], [0.32, 6.613, 9.323], [1.511, 1.718, 9.51], [2.088, 3.343, 7.388], [1.353, 4.944, 11.109], [8.335, 9.684, 9.305], [4.579, 3.101, 9.116], [8.067, 2.818, 10.322], [6.123, 9.291, 12.666], [5.295, 6.881, 6.419], [6.062, 9.426, 18.957], [7.639, 0.476, 24.769], [7.311, 9.226, 22.955], [4.647, 5.903, 20.681], [7.196, 0.839, 19.348], [0.844, 7.658, 21.11], [10.08, 0.481, 24.718], [4.782, 9.233, 22.759], [4.195, 8.913, 15.908], [1.611, 3.918, 19.119], [0.949, 3.976, 23.244], [2.388, 3.975, 24.77], [4.829, 7.481, 24.717], [8.785, 5.726, 24.344], [7.996, 1.115, 17.443], [7.639, 3.976, 24.773], [2.062, 2.226, 22.956], [9.848, 2.104, 20.662], [7.192, 7.551, 19.17], [2.748, 7.084, 17.523], [9.758, 5.376, 17.376], [5.999, 0.551, 21.083], [2.389, 0.475, 24.77], [0.046, 7.014, 16.654], [3.01, 9.201, 19.143], [0.745, 0.433, 21.056], [7.311, 2.228, 22.957], [3.534, 5.726, 24.345], [3.534, 9.225, 24.344], [6.199, 3.978, 23.245], [8.087, 2.648, 19.848], [9.962, 9.091, 20.695], [10.056, 8.867, 16.985], [2.061, 9.226, 22.956], [2.88, 5.36, 19.883], [5.988, 7.566, 21.05], [5.612, 6.201, 18.941], [0.605, 3.688, 20.899], [3.187, 2.854, 15.176], [5.504, 4.003, 20.91], [5.503, 1.978, 18.909], [8.756, 5.539, 15.368], [4.576, 2.124, 20.698], [0.948, 0.476, 23.245], [8.785, 2.227, 24.346], [10.08, 3.982, 24.714], [10.034, 2.233, 22.76], [8.555, 7.826, 20.472], [7.64, 7.476, 24.77], [0.949, 7.476, 23.242], [8.784, 9.226, 24.345], [2.389, 7.475, 24.768], [10.033, 9.236, 22.758], [10.032, 5.735, 22.759], [4.599, 9.223, 20.556], [0.429, 9.011, 18.832], [0.368, 1.897, 18.909], [1.97, 7.278, 19.52], [2.061, 5.725, 22.956], [2.058, 0.496, 19.413], [6.198, 7.476, 23.244], [2.887, 1.118, 17.502], [6.198, 0.476, 23.244], [3.479, 0.367, 20.893], [7.312, 5.726, 22.958], [10.08, 7.481, 24.715], [3.477, 7.551, 20.885], [3.534, 2.225, 24.346], [4.784, 2.232, 22.762], [4.829, 3.98, 24.717], [4.83, 0.478, 24.716], [4.782, 5.735, 22.76], [6.496, 7.268, 15.264], [5.528, 3.856, 16.258], [2.791, 2.423, 19.892], [7.138, 2.691, 15.07], [2.701, 7.995, 16.012], [3.901, 2.367, 16.698], [7.269, 0.281, 14.541], [9.743, 2.1, 16.939], [0.6, 5.707, 18.856], [3.413, 3.751, 17.759], [6.945, 1.353, 12.268], [8.773, 0.235, 20.393], [8.074, 6.945, 14.578], [8.15, 8.616, 17.59], [0.442, 3.629, 17.212], [6.547, 4.115, 18.455], [8.406, 3.569, 17.08], [6.411, 4.548, 13.504], [2.768, 6.789, 14.727], [6.335, 9.684, 16.387], [-0.118, 0.439, 16.838], [5.37, 1.336, 16.162], [8.176, 5.915, 18.409], [4.222, 4.979, 14.562], [1.368, 9.138, 15.83], [7.937, 6.548, 12.767]]}, "notes_on_the_results": {"known_limit": "Where our DFT code holds a lanthanide's 4f shell in the core, it uses pslibrary's PAW files with an added f projector. That projector was set by agreement with VASP, so a repeat in VASP isn't wholly independent. "}, "run_times": ["melt and quench of 2 cells with the learned potential PET-MAD, 64 runs (170 atoms): 4,188 to 8,327 s each on 4 vCPUs (AMD EPYC).", "r²SCAN relaxation in our DFT code, 128 runs (170 atoms): 178 to 1,289 s each on 16 vCPUs (AMD EPYC, Intel Xeon).", "HSE06 single point in our DFT code, 4 runs (170 atoms): 519 to 1,327 s each on 16 vCPUs (AMD EPYC, Intel Xeon)."]}